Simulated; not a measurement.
{"formula": "YbMgF4", "space_group": "C2/c", "property": "Bader charges", "method": {"name": "r²SCAN, with Bader's analysis of the density", "program": "our DFT code", "known_error": "In our tests on over 100 crystals, our DFT code's and VASP's mean charges of an element differed by 0.01 e in the median, and by about 0.3 e at most, in perchlorates, where our DFT code's match a calculation with all the electrons."}, "notes": ["A Bader charge is not an oxidation state: in a salt it's usually smaller, and in an alloy it also counts how the atoms share the space.", "Our own script averages the atoms' charges, and gives any maximum of the density on a bond between two like atoms of a non-metal or metalloid to those atoms.", "Electrons between the atoms, as in an electride, count as an atom's unless the density has a maximum there.", "The values leave out spin–orbit coupling.", "The remaining notes are on the crystal's structure and ground state.", "r²SCAN binds trivalent Yb too weakly, by about 0.6 eV for each Yb atom beyond its usual error, and divalent YbCl₂ by 0.4, in our tests against measurement."], "caution": "The crystal's structure or ground state is in some doubt; see the notes after the results.", "values": {"mean_charges_e": {"Yb": 1.72, "Mg": 1.79, "F": -0.88}, "mean_basin_volumes_Å3": {"Yb": 14.5, "Mg": 4.7, "F": 14.2}}, "structure": {"cell": {"a": 6.99, "b": 10.972, "c": 5.112, "beta": 129.05}, "sites": [["Yb", "4e", 0, 0.1363, 0.25], ["Mg", "4e", 0, 0.5873, 0.25], ["F", "8f", 0.1462, 0.2917, 0.6489], ["F", "8f", 0.2321, 0.471, 0.229]], "relaxed_in": "r²SCAN", "starting_structure": "a calculated one from the Alexandria database"}, "ground_state": {"method": "r²SCAN", "program": "our DFT code", "energy_above_hull_meV_per_atom": 42, "magnetic_order": "none"}, "notes_on_the_results": {"notes": ["The remaining notes are on the crystal's structure and ground state.", "r²SCAN puts ytterbium's filled 4f states too high, which often closes a gap. In that functional the crystal's electrons nearly fill whole bands, so the real one may well be a semiconductor.", "Spin–orbit coupling takes the ground state's density of states at the Fermi level from 0.25 to 0.00 per eV per atom."]}, "run_times": {"this_property": ["Our DFT code, r²SCAN single point with Bader charges (12 atoms, 540 k-points): 8 s on 16 vCPUs (AMD EPYC)."]}}